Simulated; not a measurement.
{"formula": "C4SBr4", "space_group": "Pc", "property": "spin–orbit splittings at the band edges", "method": {"name": "r²SCAN with spin–orbit coupling", "program": "dft", "known_error": "In our tests on 11 semiconductors with no atom heavier than tellurium, r²SCAN's split-off energies were typically 5% under the measured ones (in Carrier and Wei, arXiv:cond-mat/0403409), while its gaps are usually too narrow, and its spin splittings have had only one test against measurement (Sakano et al., arXiv:1205.3005)."}, "notes": ["The bands, and so the gap, were made self-consistent with spin–orbit coupling, with no atom moved.", "Coordinates of k are in the reciprocal axes of the conventional cell.", "The remaining notes are on the crystal's structure and ground state.", "In a crystal of molecules, the gap in r²SCAN+rVV10 was typically 35 to 45% narrower than by G₀W₀ in our tests."], "structure": {"cell": {"a": 8.757, "b": 3.934, "c": 12.361, "beta": 111.85}, "sites": [["C", "2a", 0, 0.1493, 0], ["C", "2a", 0.0632, 0.2955, 0.1082], ["C", "2a", 0.2388, 0.3019, 0.1536], ["C", "2a", 0.3023, 0.1619, 0.078], ["S", "2a", 0.1514, 0.018, 0.9525], ["Br", "2a", 0.3693, 0.477, 0.2995], ["Br", "2a", 0.5221, 0.1264, 0.0957], ["Br", "2a", 0.7806, 0.0823, 0.9052], ["Br", "2a", 0.9331, 0.468, 0.1859]], "relaxed_in": "r²SCAN+rVV10", "starting_structure": "a calculated one from the Materials Cloud three-dimensional crystals database, as copied in the data set Massive Atomic Diversity"}, "values": {"r²SCAN_gap_without_the_coupling_eV": 3.04, "r²SCAN_gap_with_the_coupling_eV": 3.03, "valence_top_at": "near k = (0.49, 0.02, −0.02)", "conduction_bottom_at": "near k = (0, 0.04, 0)", "valence_spin_splitting_meV": 5, "valence_spin_splitting_coefficient_α_eV_Å": 0.1, "conduction_spin_splitting_meV": 7, "conduction_spin_splitting_coefficient_α_eV_Å": 0.08}, "ground_state": {"method": "r²SCAN+rVV10", "program": "dft", "energy_above_hull_meV_per_atom": 286, "magnetic_order": "none"}, "notes_on_the_results": {"notes": ["Without the coupling, neither edge is a threefold level that lies clear of the other bands, so no split-off energy is given.", "Spins at the valence edge: the band's two branches lie 4.7 meV apart. The edge lies 0.028 Å⁻¹ from the zone-boundary point k = (0.5, 0, 0), where time reversal makes them meet, and 1.0 meV higher than the band there. Near that point they part by 2αk, with a linear coefficient α of 0.10 eV Å along [0 1 0] and next to nothing across it. The spins keep mostly to one axis, roughly along [3 0 1]. Their component along it makes up 100% of their squared length, with each direction of k weighted by its splitting squared. But the spin–orbit field that splits the branches keeps less to one axis than the spins do, since they follow it more fully along some axes than along others. The field's share, which is the largest α² over the sum of α² along α's three principal axes, is 96%, and counts as the overall share. Rashba's pattern makes up 51% of the spins' squared length, with the same weights.", "Spins at the conduction edge: the band's two branches lie 7.3 meV apart. The edge lies 0.067 Å⁻¹ from Γ, where time reversal makes them meet, and under 1 meV lower than the band there. Near Γ they part by 2αk, with a linear coefficient α of 0.08 eV Å roughly along [3 0 1], 0.06 along [0 1 0], and next to nothing at right angles to both. The spins circle round the point at right angles to k, in Rashba's pattern. Their component along any one axis makes up at most 67% of their squared length, with each direction of k weighted by its splitting squared. Rashba's pattern makes up 97% of the spins' squared length, with the same weights."]}, "run_times": {"this_property": ["r²SCAN single point (18 atoms, 24 k-points): 8 s on 4 vCPUs (AMD EPYC).", "r²SCAN single point (18 atoms, 120 k-points): 16 s on 16 vCPUs (Intel Xeon).", "r²SCAN single point with band energies (18 atoms, 24 k-points, bands at 72 k-points): 22 s on 16 vCPUs (Intel Xeon).", "r²SCAN single point with band energies (18 atoms, 24 k-points, bands at 16 k-points): 11 s on 4 vCPUs (AMD EPYC).", "r²SCAN+SOC single point with band energies (18 atoms, 24 k-points, with a search for the band edges over many further k-points): 67 s on 16 vCPUs (Intel Xeon).", "Together these used 29 vCPU-minutes."]}}